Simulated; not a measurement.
{"formula": "Sc6Rh2Ga", "space_group": "Immm", "property": "magnetic ground state among collinear orders", "method": {"name": "r²SCAN", "program": "dft", "known_error": "On metals with no moment on V to Ni or in an f shell in our tests, it told rightly whether a magnet has a net moment or is an antiferromagnet in 4 of 7, gave moments to 7 of 18 that have no magnetic order, and made weak magnets' moments several times too large. Its competing phases and elements may have used any of our builds. Put on one zero, their energies agreed within 0.13 meV per atom in nine of ten, but about one magnetic run in fifty ended in another state."}, "values": {"magnetic_order": "none", "kind_of_order_is_decided_in_this_method": true, "net_moment_μB_per_formula_unit": 0.0}, "structure": {"cell": {"a": 8.755, "b": 8.822, "c": 9.53}, "sites": [["Sc", "8l", 0, 0.302, 0.24], ["Sc", "8m", 0.2012, 0, 0.1698], ["Sc", "8n", 0.282, 0.3195, 0], ["Rh", "4g", 0, 0.1661, 0], ["Rh", "4i", 0, 0, 0.3619], ["Ga", "2b", 0, 0.5, 0.5], ["Ga", "2d", 0.5, 0, 0.5]], "relaxed_in": "r²SCAN", "starting_structure": "a calculated one from the Alexandria database"}, "ground_state": {"method": "r²SCAN", "program": "dft", "energy_above_hull_meV_per_atom": 36}, "notes_on_the_results": {"notes": ["No lower state came from starting with parallel or opposed spins."]}}